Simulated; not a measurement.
{"formula": "CaZn2P2", "space_group": "P-3m1", "property": "the band gap in LAK, TASK, mTASK or HLE17, semilocal stand-ins for a hybrid", "method": {"name": "a meta-GGA made for gaps, starting from the crystal as relaxed in r²SCAN", "program": "VASP 6.6.1", "settings": {"functional": "TASK"}, "run_in": "TASK", "in_general": "Each meta-GGA is self-consistent on the ground state's structure and magnetic order, without spin–orbit coupling. Against measured gaps, our mean signed errors for s–p semiconductors and for insulators over 4.5 eV were: TASK +0.1 and −0.5 eV, mTASK +0.4 and +0.5, LAK −0.2 and −2.4, HLE17 −0.3 and −1.7, and r²SCAN −0.6 and −2.5. All were low for oxides with empty d shells, and TASK averaged −0.7 in oxides and fluorides. VASP gives the levels, and our own scripts find the band edges. Any check in GPAW calls Libxc through a wrapper of our own for LAK and HLE17, and makes some of its PAW files afresh."}, "values": {"band_gap_in_TASK_in_eV": 1.6, "excess_of_the_least_direct_gap_over_the_band_gap_in_TASK_in_eV": 0.33}, "structure": {"cell": {"a": 4.013, "c": 6.812}, "sites": [["Ca", "1a", 0, 0, 0], ["Zn", "2d", "1/3", "2/3", 0.3668], ["P", "2d", "1/3", "2/3", 0.7367]], "relaxed_in": "r²SCAN", "starting_structure": "a measured one from the Crystallography Open Database"}, "notes_on_the_results": {"notes": ["Band gap in TASK, by VASP, on the structure that r²SCAN gave: 1.60 eV, indirect, from Γ to M. The least direct gap is 1.93 eV, at Γ.", "Band gap in r²SCAN itself, by our DFT code in the ground state: 1.12 eV, indirect, from Γ to M."]}, "run_times": {"this_calculation": ["VASP, TASK ground state and band-edge search (5 atoms, 144 k-points): 52 s on 16 vCPUs (AMD EPYC)."]}}